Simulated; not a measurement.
{"material": "amorphous La₀.₅Y₀.₅O₁.₀₉N₀.₂₇ on 4H-SiC", "family": "amorphous insulators on GaN and silicon carbide", "design": {"channel": "4H-SiC", "host": "La", "guest": "Y", "share": 0.5, "nitrogen": 0.2}, "what": "band alignment of amorphous La₀.₅Y₀.₅O₁.₀₉N₀.₂₇ on 4H-SiC(0001)", "method": "The line-up is the mean of 10 stacks in r²SCAN, and the insulator's edges are the median of 6 vibrating cells in dielectric-dependent PBE0. All were quenched with the learned potential PET-MAD. The channel's edges are HSE06's, with spin–orbit coupling. The code is our DFT code, but for the channel's lattice and spin–orbit shift and the permittivity, which are VASP's. The interfaces are abrupt, with no interlayer. A stack has a gap if r²SCAN gives it over 0.3 eV at its one k-point. The others are averaged in, and the barriers are unsound if they are the majority. The optical permittivity is from r²SCAN in VASP.", "check_against_measurements": {"summary": "Barriers for holes were compared with 18 photoemission values from three groups, mostly of simple oxides on GaN. A change of insulator within one group's values was 0.63 eV off, against 1.03 eV for predicting no change, but among the metal oxides alone it was hardly better than predicting no change. Barriers for electrons failed the same check (1.6 eV off, no better than no change), and oxynitrides, the interface's own dipole and the other properties are unchecked.", "properties": {"barrier for holes": {"bar": "missed, with an error in a change of 0.63 eV, where 0.5 was allowed and predicting no change gives 1.03", "least_change_taken_as_resolved": "0.65 eV"}}, "failed": {"barrier for electrons": "an error in a change of 1.63 eV, against a bar of 0.50 and 1.60 for predicting no change"}}, "known_limit": "Against 12 measured cases on GaN and SiC, ten of this method's conduction edges were within about 0.8 eV, as often high as low. MgO's was about 3 eV too low, and that of an oxide of Al and Ti 1.5 eV too high. So a change in the barrier for electrons between insulators was no better than predicting none.", "caveats": ["By our own rule, a cell is partly crystallised if its cations' strongest Bragg peak is over half a perfect crystal's. Glassy ones have 0.15 to 0.4 of it, and some lie between.", "The hybrid's gaps of these glasses can miss those of real films by about 2 eV either way. Silica's is 9.9 eV against a measured 8.9 (Afanas'ev and Stesmans, 2000), and MgO's barriers on GaN are 2.3 eV for holes and 0.1 for electrons, against a measured 1.2 and 2.8 (Supardan and colleagues, 2019)."], "percent_of_stacks_with_a_gap": 100.0, "channel_gap_ev": 3.137, "values": {"electron_barrier_ev": -0.164, "hole_barrier_ev": 0.588, "insulator_gap_ev": 3.561, "density_g_cm3": 5.429, "optical_permittivity": 4.49}, "standard_errors_of_sampling": {"electron_barrier_ev": 0.129, "hole_barrier_ev": 0.129, "insulator_gap_ev": 0.085, "density_g_cm3": 0.059, "optical_permittivity": 0.048}, "partly_crystallised_but_counted_with_the_rest": {"stacks": "2 of 10", "cells_of_the_glass": "0 of 6"}, "definitions": "The barrier for holes is the channel's valence edge less the insulator's, and that for electrons is the insulator's conduction edge less the channel's. By our own rule, the glass's valence edge passes over one filled level for every 20 anions, which in oxides usually puts it 0.2 to 0.7 eV under the highest, and with nitrogen can put it further. Its conduction edge passes over up to as many empty levels that are spread over fewer than ten atoms.", "run_times": ["r²SCAN and HSE06 on the channel's crystal in our DFT code (8 atoms): 8 s on 16 vCPUs (Intel Xeon).", "melt, quench and vibrations of the glass with PET-MAD, 6 runs (95 atoms): 1,228 to 1,261 s each on 4 vCPUs (AMD EPYC).", "r²SCAN relaxation of the glass in our DFT code, 6 runs (95 atoms): 163 to 711 s each on 16 vCPUs (AMD EPYC, Intel Xeon).", "levels of the glass in our DFT code, once with HSE06 and twice with dielectric-dependent PBE0, 6 runs (95 atoms): 277 to 1,342 s each on 16 vCPUs (AMD EPYC, Intel Xeon).", "melt and quench of the insulator on the channel with PET-MAD, 10 runs (269 atoms): 788 to 1,867 s each on 16 vCPUs (AMD EPYC, Intel Xeon).", "r²SCAN relaxation of the stack in our DFT code, 10 runs (365 atoms): 252 to 620 s each on 16 vCPUs (AMD EPYC, Intel Xeon)."]}